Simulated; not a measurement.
{"series": "insertion in a surface bond, as the site's atoms change (reaction: GeH₂(g) + Cl* → GeH₂Cl*; crystal: Ge; face: (001)-2×1; cover of the other sites: Cl)", "what_changes": "the site's atoms", "about": "These values are gathered from the members' own records, and the series may have further members that aren't given here. A pair of members is compared in the methods that have both. The methods disagree on it if two put it in opposite orders, each by more than any stated margin, and it's otherwise too close to tell if one is within that margin. Signs are counted likewise. A percentage is null where the mean size is within the margin. Agreement between methods doesn't show that they're right.", "quantities": [{"quantity": "the adsorption energy, in eV", "methods_and_checks": [{"for": ["at a surface Ge atom"], "about": "Plane-wave PAW DFT on slabs in the DFT code, with no zero-point terms. A learned potential proposed the structures, r²SCAN+rVV10 converged them, and any other method is a single point on those. This sort of step hasn't been checked against measurements. Where 17 of our saddles' energies from the gas were set against experiments, mostly for small molecules on silicon and metals, r²SCAN+rVV10 was off by 0.38 eV on average (70% of their mean size), and too low in 16. On the same structures the error was 0.30 eV (55%) in rev-vdW-DF2, 0.28 eV (51%) in RPBE. RPBE has no dispersion term, so can put a state that dispersion binds, as it does a large adsorbed molecule, far too high. The methods' agreement is therefore also counted without it."}, {"for": ["at a surface Sn atom next to Ge"], "about": "Plane-wave PAW DFT on slabs in the DFT code, with no zero-point terms. A learned potential proposed the structures, r²SCAN+rVV10 converged them, and any other method is a single point on those. This sort of step hasn't been checked against measurements. Where 17 of our saddles' energies from the gas were set against experiments, mostly for small molecules on silicon and metals, r²SCAN+rVV10 was off by 0.38 eV on average (70% of their mean size), and too low in 16. On the same structures the error was 0.30 eV (55%) in rev-vdW-DF2, 0.28 eV (51%) in RPBE. RPBE has no dispersion term, so can put a state that dispersion binds, as it does a large adsorbed molecule, far too high. The methods' agreement is therefore also counted without it. A value “on a cluster” is a hybrid's on the slab, corrected to the named method on a cluster that is cut from it, and so isn't independent of that hybrid's."}], "members": [{"member": "at a surface Ge atom", "note": "Its own record lists a doubt.", "r²SCAN+rVV10": -1.45, "HSE06-D3(BJ)": -1.45, "rev-vdW-DF2": -1.3, "RPBE": -0.5, "ωB97M-V": -1.21}, {"member": "at a surface Sn atom next to Ge", "r²SCAN+rVV10": -1.49, "CCSD(T) on a cluster": -1.23, "HSE06-D3(BJ)": -1.46, "rev-vdW-DF2": -1.33, "RPBE": -0.6, "ωB97M-V": -1.24}], "agreement": {"margin": 0.03, "all methods but RPBE and CCSD(T) on a cluster": {"on_each_member's_sign": {"agree": 2, "disagree": 0}, "on_each_pair's_order": {"agree": 0, "disagree": 0, "too_close_to_tell": 1}}, "all methods": {"on_each_member's_sign": {"agree": 2, "disagree": 0}, "on_each_pair's_order": {"agree": 0, "disagree": 0, "too_close_to_tell": 1}}, "HSE06-D3(BJ) against r²SCAN+rVV10": {"on_each_member's_sign": {"agree": 2, "disagree": 0}, "on_each_pair's_order": {"agree": 0, "disagree": 0, "too_close_to_tell": 1}, "mean_difference": 0.015, "mean_absolute_difference_as_percent_of_the_mean_size": 1.0, "mean_absolute_difference_in_changes_between_members_as_percent_of_their_mean_size": 75.0}, "rev-vdW-DF2 against r²SCAN+rVV10": {"on_each_member's_sign": {"agree": 2, "disagree": 0}, "on_each_pair's_order": {"agree": 0, "disagree": 0, "too_close_to_tell": 1}, "mean_difference": 0.155, "mean_absolute_difference_as_percent_of_the_mean_size": 10.5, "mean_absolute_difference_in_changes_between_members_as_percent_of_their_mean_size": 25.0}, "ωB97M-V against r²SCAN+rVV10": {"on_each_member's_sign": {"agree": 2, "disagree": 0}, "on_each_pair's_order": {"agree": 0, "disagree": 0, "too_close_to_tell": 1}, "mean_difference": 0.245, "mean_absolute_difference_as_percent_of_the_mean_size": 16.7, "mean_absolute_difference_in_changes_between_members_as_percent_of_their_mean_size": 25.0}, "RPBE against r²SCAN+rVV10": {"on_each_member's_sign": {"agree": 2, "disagree": 0}, "on_each_pair's_order": {"agree": 1, "disagree": 0}, "mean_difference": 0.92, "mean_absolute_difference_as_percent_of_the_mean_size": 62.6, "mean_absolute_difference_in_changes_between_members_as_percent_of_their_mean_size": 150.0}}}, {"quantity": "the reaction energy, in eV", "methods_and_checks": [{"for": ["at a surface Ge atom"], "about": "Plane-wave PAW DFT on slabs in the DFT code, with no zero-point terms. A learned potential proposed the structures, r²SCAN+rVV10 converged them, and any other method is a single point on those. This sort of step hasn't been checked against measurements. Where 17 of our saddles' energies from the gas were set against experiments, mostly for small molecules on silicon and metals, r²SCAN+rVV10 was off by 0.38 eV on average (70% of their mean size), and too low in 16. On the same structures the error was 0.30 eV (55%) in rev-vdW-DF2, 0.28 eV (51%) in RPBE. RPBE has no dispersion term, so can put a state that dispersion binds, as it does a large adsorbed molecule, far too high. The methods' agreement is therefore also counted without it."}, {"for": ["at a surface Sn atom next to Ge"], "about": "Plane-wave PAW DFT on slabs in the DFT code, with no zero-point terms. A learned potential proposed the structures, r²SCAN+rVV10 converged them, and any other method is a single point on those. This sort of step hasn't been checked against measurements. Where 17 of our saddles' energies from the gas were set against experiments, mostly for small molecules on silicon and metals, r²SCAN+rVV10 was off by 0.38 eV on average (70% of their mean size), and too low in 16. On the same structures the error was 0.30 eV (55%) in rev-vdW-DF2, 0.28 eV (51%) in RPBE. RPBE has no dispersion term, so can put a state that dispersion binds, as it does a large adsorbed molecule, far too high. The methods' agreement is therefore also counted without it. A value “on a cluster” is a hybrid's on the slab, corrected to the named method on a cluster that is cut from it, and so isn't independent of that hybrid's."}], "members": [{"member": "at a surface Ge atom", "note": "Its own record lists a doubt.", "r²SCAN+rVV10": -2.38, "HSE06-D3(BJ)": -2.39, "rev-vdW-DF2": -2.05, "RPBE": -1.6, "ωB97M-V": -2.17}, {"member": "at a surface Sn atom next to Ge", "r²SCAN+rVV10": -2.36, "CCSD(T) on a cluster": -2.22, "HSE06-D3(BJ)": -2.38, "rev-vdW-DF2": -2.09, "RPBE": -1.7, "ωB97M-V": -2.16}], "agreement": {"margin": 0.03, "all methods but RPBE and CCSD(T) on a cluster": {"on_each_member's_sign": {"agree": 2, "disagree": 0}, "on_each_pair's_order": {"agree": 0, "disagree": 0, "too_close_to_tell": 1}}, "all methods": {"on_each_member's_sign": {"agree": 2, "disagree": 0}, "on_each_pair's_order": {"agree": 0, "disagree": 0, "too_close_to_tell": 1}}, "HSE06-D3(BJ) against r²SCAN+rVV10": {"on_each_member's_sign": {"agree": 2, "disagree": 0}, "on_each_pair's_order": {"agree": 0, "disagree": 0, "too_close_to_tell": 1}, "mean_difference": -0.015, "mean_absolute_difference_as_percent_of_the_mean_size": 0.6, "mean_absolute_difference_in_changes_between_members_as_percent_of_their_mean_size": null}, "rev-vdW-DF2 against r²SCAN+rVV10": {"on_each_member's_sign": {"agree": 2, "disagree": 0}, "on_each_pair's_order": {"agree": 0, "disagree": 0, "too_close_to_tell": 1}, "mean_difference": 0.3, "mean_absolute_difference_as_percent_of_the_mean_size": 12.7, "mean_absolute_difference_in_changes_between_members_as_percent_of_their_mean_size": null}, "ωB97M-V against r²SCAN+rVV10": {"on_each_member's_sign": {"agree": 2, "disagree": 0}, "on_each_pair's_order": {"agree": 0, "disagree": 0, "too_close_to_tell": 1}, "mean_difference": 0.205, "mean_absolute_difference_as_percent_of_the_mean_size": 8.6, "mean_absolute_difference_in_changes_between_members_as_percent_of_their_mean_size": null}, "RPBE against r²SCAN+rVV10": {"on_each_member's_sign": {"agree": 2, "disagree": 0}, "on_each_pair's_order": {"agree": 0, "disagree": 0, "too_close_to_tell": 1}, "mean_difference": 0.72, "mean_absolute_difference_as_percent_of_the_mean_size": 30.4, "mean_absolute_difference_in_changes_between_members_as_percent_of_their_mean_size": null}}}]}